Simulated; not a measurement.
{"what": "The least recoil energy that knocks Ti off a surface, as in sputtering and in the ion step of plasma atomic layer etching", "surface": "bare TiN(100), then modified (N replaced by 2 O: 6 in the cell, or 8.4 per nm²)", "kick": "It's given to the Ti atom, along the outward normal.", "series": "Other records change the material, its ending, the modifier, its coverage, the kicked atoms or the angle.", "method": "Born–Oppenheimer molecular dynamics in plane-wave PAW DFT, with r²SCAN in VASP, a cutoff of 400 eV and no dipole correction. It has a shifted 2×2 mesh, Gaussian smearing of 0.2 eV, whose free energy it follows, and the PAW files N, O and Ti_pv.", "search": "The kicked atoms are given one common velocity, and the rest start still, at 0 K. Velocity Verlet moves them on VASP's forces, with no thermostat and a time step that keeps each move under about 0.1 Å. As bonds stretch, the electrons are solved again from spin-polarised starts, and a lower state is taken. A trial near the threshold then goes back to about where that state became the lower. The energy that it still gains is added to the outward motion of the kicked atoms and their ligands. A trial ends once the leading atom has turned back, or has come clear, with whatever it carries, by 2.5 Å more than the covalent radii's sum and at least 4 Å, or by 0.8 Å less once it's over the whole slab and pulled by under 0.2 eV/Å. One that does neither in 1.6 ps or 700 steps, or that nears the slab's next image, counts as not leaving. One that is clear counts as leaving if it has energy to spare. That is its kinetic energy along the normal, less the binding that remains and the numerical drift of the total energy, of which a hot molecule, or one with atoms that weren't kicked, is charged only its rise's share. The binding comes from the slab and the fragment calculated apart, each neutral and as it stands. Kicks are tried until one that takes it off and one that doesn't lie within 6%. That assumes that a stronger kick never does less, which can fail where the atom runs into others or can take them with it. Where that seemed likely, a weaker kick was tried too.", "limits": "This is one site and one direction, and counts only the first flight. What leaves is taken to be neutral, and the electrons stay in their lowest state that was found. Their total spin is free to change, which a real flight may be too quick for, and would then cost more. There are no vibrations, which would spread the threshold, and no spin–orbit coupling, which would lower it for a heavy open-shell atom. It isn't the ion energy at which sputtering begins, since an ion passes on only part of its energy, and that has to be turned outwards.", "check_against_measurements": "Three thresholds in r²SCAN were checked against electron-beam damage. A threshold's largest part is the energy to free an atom, which was checked by 24 elements' cohesive energies, without zero-point or spin–orbit terms. In r²SCAN those are a mean of 0.36 eV (6%) off, and the differences between elements 0.51 eV (25%), of which 94% have the right sign. The three thresholds meet the marks that were set beforehand, and those differences miss theirs, of 20%. Neither check has a surface of this sort, so it's unchecked.", "slab": "Ti₃₂N₂₆O₁₂, over 71 Å². The slab was cut from the bulk crystal, with 4 atomic layers. The lowest 2 are held at the bulk's places. The modified layer is the lowest, in r²SCAN+rVV10 in our DFT code, of those that learned potentials proposed after 15,290 trial structures. A plasma leaves a layer that is less ordered, and often thicker. Its lattice is r²SCAN+rVV10's, from our DFT code. Its free atoms were relaxed in r²SCAN in VASP, to a largest force of 0.04 eV/Å.", "threshold_in_r²SCAN": {"eV": 15.1, "between_eV": [14.79, 15.6], "found": "where the spare energy vanishes, by interpolation", "the_Ti_leaves_just_above_it_as": "Ti", "ratio_to_the_frozen_removal_energy": 1.0}, "the_kicked_atoms": {"about": "In r²SCAN, before the kick. Bonds are judged by distance, up to 1.25 times the covalent radii's sum, but none is counted between a compound's cations, and only one for an H on a non-metal. Bader's charges scatter by about 0.1 e between like atoms.", "kicked_mass_Da": 47.9, "depth_of_the_Ti_under_the_highest_atom_Å": 0.61, "bonds_to_the_rest_Å": {"Ti–O": [1.82, 1.83, 1.83, 1.88]}, "Bader_charges_e": {"the_kicked_Ti": 2.14, "mean_of_the_atoms_that_hold_it": {"O": -1.16}}}, "frozen_removal_energy": {"about": "The energy to take the kicked atoms far away with every atom frozen, theirs and the slab's, as single points on the r²SCAN structure. The slab and the free atoms are each neutral, and each the lowest that a few starting spins led to. The other methods start from r²SCAN's electronic states, and only rVV10 has long-range dispersion. Nothing relaxes, so it's more than a desorption energy.", "eV": {"r²SCAN": 15.1, "r²SCAN+rVV10": 15.34, "PBEsol": 15.81, "RPBE": 13.82}, "the_methods": "agree that it costs energy", "spread_eV": 1.99, "spread_%_of_r²SCAN's": 13.2, "moments_in_r²SCAN_μB": {"free Ti": 4, "the slab that is left": 0.0}, "note": "That is r²SCAN's lowest state of the free atom, but the real one's has 2 unpaired electrons, by ASE's table."}, "trials_in_r²SCAN": [{"kick_eV": 14.79, "outcome": "Ti comes clear, but would fall back", "after_fs": 223, "steps_calculated": 96, "highest_rise_Å": 5.57, "kinetic_energy_along_the_normal_eV": 0.07, "binding_that_remains_eV": 0.46, "spare_eV": -0.47, "gained_by_changes_of_spin_state_eV": 0.03, "drift_of_the_total_energy_%_of_the_kick": 0.6}, {"kick_eV": 15.6, "outcome": "Ti leaves", "after_fs": 185, "steps_calculated": 84, "highest_rise_Å": 6.35, "kinetic_energy_along_the_normal_eV": 0.82, "binding_that_remains_eV": 0.38, "spare_eV": 0.62, "gained_by_changes_of_spin_state_eV": 0.03, "drift_of_the_total_energy_%_of_the_kick": -1.2}, {"kick_eV": 21.43, "outcome": "Ti leaves", "after_fs": 91, "steps_calculated": 70, "highest_rise_Å": 6.0, "kinetic_energy_along_the_normal_eV": 7.29, "binding_that_remains_eV": 0.45, "spare_eV": 7.0, "gained_by_changes_of_spin_state_eV": 0.15, "drift_of_the_total_energy_%_of_the_kick": -0.7}], "the_slowest_flight_that_left": {"about": "In r²SCAN, after the kick of 15.6 eV. The rise, the kinetic energy and the pull are along the normal, for the centre of mass of the kicked atoms with any ligands that hung on them, less any that have broken away. Their moment is that within the PAW spheres, which hold only part of it.", "columns": ["fs", "rise_Å", "kinetic_energy_eV", "the_cell's_potential_energy_eV", "pull_back_eV_per_Å", "moment_μB"], "rows": [[6.96, 0.54, 13.65, 1.88, 4.34, 0.0], [14.36, 1.07, 12.52, 2.56, 2.73, 0.8], [20.84, 1.52, 10.87, 3.72, 4.38, 1.32], [29.42, 2.05, 8.26, 6.07, 5.43, 1.64], [39.54, 2.58, 5.63, 8.11, 4.3, 1.93], [49.66, 3.03, 4.03, 8.84, 2.87, 2.06], [64.12, 3.56, 2.83, 10.29, 1.81, 2.21], [80.74, 4.07, 2.02, 11.35, 1.27, 2.28], [97.58, 4.52, 1.62, 11.56, 0.67, 2.36], [120.04, 5.06, 1.24, 12.17, 0.59, 2.38], [142.49, 5.54, 1.04, 12.65, 0.41, 2.42], [167.75, 6.04, 0.89, 12.72, 0.21, 2.46]], "hardest_pull_eV_per_Å": 5.43, "at_a_rise_of_Å": 2.05, "as_Ti_comes_clear": {"angle_from_the_normal_deg": 17, "kinetic_energy_of_its_sideways_motion_eV": 0.07, "kinetic_energy_of_the_slab_eV": 2.28, "largest_move_of_an_atom_of_the_slab_Å": 1.8}}, "least_energy_of_a_particle_that_could_give_the_kick": {"about": "By the kinematics of one elastic head-on collision, from the r²SCAN threshold. They hold only for one direct hit from behind the atom, as by an electron that has crossed a thin foil, and aren't thresholds for a plasma's ions.", "an_ion_eV": {"He": 53.1, "Ne": 18.1, "Ar": 15.3, "Kr": 16.4, "Xe": 19.3}, "an_electron_keV": 263.0}, "tests_of_the_method": {"The frozen removal energy in r²SCAN on a shifted 4×4 mesh": {"eV": 15.23, "difference_eV": 0.14, "difference_%": 0.9}}, "structure": {"about": "In Å, with atoms counted from 0.", "cell": [[8.449, 0.0, 0.0], [0.0, 8.449, 0.0], [0.0, 0.0, 22.6]], "symbols": ["Ti", "Ti", "Ti", "Ti", "Ti", "Ti", "Ti", "Ti", "N", "N", "N", "N", "N", "N", "N", "N", "Ti", "Ti", "Ti", "Ti", "Ti", "Ti", "Ti", "Ti", "N", "N", "N", "N", "N", "N", "N", "N", "Ti", "Ti", "Ti", "Ti", "Ti", "Ti", "Ti", "Ti", "N", "N", "N", "N", "N", "N", "N", "Ti", "Ti", "Ti", "Ti", "Ti", "Ti", "Ti", "Ti", "N", "O", "N", "O", "O", "O", "N", "O", "O", "O", "O", "O", "O", "O", "O"], "positions": [[2.112, 4.224, 2.0], [4.224, 6.336, 2.0], [2.112, 0.0, 2.0], [4.224, 2.112, 2.0], [6.336, 4.224, 2.0], [0.0, 6.336, 2.0], [6.336, 0.0, 2.0], [0.0, 2.112, 2.0], [4.224, 4.224, 2.0], [6.336, 6.336, 2.0], [4.224, 0.0, 2.0], [6.336, 2.112, 2.0], [0.0, 4.224, 2.0], [2.112, 6.336, 2.0], [0.0, 0.0, 2.0], [2.112, 2.112, 2.0], [4.224, 4.224, 4.112], [6.336, 6.336, 4.112], [4.224, 0.0, 4.112], [6.336, 2.112, 4.112], [0.0, 4.224, 4.112], [2.112, 6.336, 4.112], [0.0, 0.0, 4.112], [2.112, 2.112, 4.112], [6.336, 4.224, 4.112], [0.0, 6.336, 4.112], [6.336, 0.0, 4.112], [0.0, 2.112, 4.112], [2.112, 4.224, 4.112], [4.224, 6.336, 4.112], [2.112, 0.0, 4.112], [4.224, 2.112, 4.112], [6.325, 4.227, 6.344], [0.002, 6.232, 6.228], [6.232, 0.002, 6.228], [0.046, 2.217, 6.233], [2.122, 4.183, 6.276], [4.227, 6.325, 6.344], [2.217, 0.046, 6.233], [4.183, 2.122, 6.276], [2.11, 6.336, 6.251], [0.012, 0.012, 6.237], [2.114, 2.114, 6.222], [4.218, 4.218, 6.202], [6.346, 6.346, 6.258], [4.228, 0.005, 6.192], [6.336, 2.11, 6.251], [-1.736, 4.207, 10.214], [2.25, 6.357, 8.332], [0.037, 0.037, 8.14], [1.742, 4.174, 10.08], [4.206, 6.713, 10.214], [6.268, 6.268, 8.354], [4.174, 1.742, 10.08], [6.357, 2.25, 8.332], [4.247, 6.458, 8.338], [2.862, 2.862, 10.693], [0.005, 4.228, 6.192], [4.346, 1.946, 8.274], [-0.174, 1.929, 8.287], [6.505, 8.399, 8.281], [-1.99, 4.247, 8.338], [-0.05, 6.505, 8.281], [1.929, 8.275, 8.287], [-2.543, 5.906, 10.483], [0.027, 4.123, 10.694], [2.498, 5.861, 10.397], [4.122, 0.027, 10.694], [1.946, 4.346, 8.274], [5.861, 2.498, 10.397]], "held_atoms": [0, 1, 2, 3, 4, 5, 6, 7, 8, 9, 10, 11, 12, 13, 14, 15, 16, 17, 18, 19, 20, 21, 22, 23, 24, 25, 26, 27, 28, 29, 30, 31], "kicked_atoms": [50], "direction_of_the_kick": [0, 0, 1], "moves_of_over_0.2_Å_by_the_end_of_the_trial_at_15.6_eV": {"Ti 36": [-0.05, 0.01, 0.27], "Ti 39": [-0.02, 0.02, 0.66], "N 46": [-0.09, 0.0, 0.26], "Ti 47": [-0.13, 0.2, 0.78], "Ti 48": [-0.03, -0.04, 0.24], "Ti 50": [-0.26, -0.35, 6.35], "Ti 51": [0.07, 0.34, 0.14], "Ti 53": [0.32, 0.23, 0.61], "Ti 54": [0.23, 0.15, 0.35], "O 56": [0.9, 0.26, 1.06], "O 58": [0.13, 0.14, 0.41], "N 61": [0.14, 0.06, 0.28], "O 64": [0.03, 0.29, 0.14], "O 65": [-0.78, 0.43, 1.57], "O 66": [0.13, 0.64, -0.02], "O 67": [0.38, 0.16, 0.51], "O 68": [0.12, 0.17, 0.0], "O 69": [0.36, 0.1, 0.27]}}, "run_times": ["r²SCAN relaxation in VASP (70 atoms): 1,558 s on 32 vCPUs (Intel Xeon).", "single point in VASP (r²SCAN), 7 runs (69 to 70 atoms): 156 to 1,361 s each on 32 vCPUs (AMD EPYC).", "single points of a free atom or molecule in VASP, in several spin states (r²SCAN) (1 atoms): 1,972 s on 16 vCPUs (AMD EPYC).", "a leg of a r²SCAN trajectory in VASP, 17 runs (70 atoms): 2,627 to 7,889 s each on 32 vCPUs (AMD EPYC, Intel Xeon).", "single points in VASP (r²SCAN, r²SCAN+rVV10, PBEsol, RPBE), 2 runs (69 to 70 atoms): 375 to 621 s each on 32 vCPUs (AMD EPYC, Intel Xeon).", "single points of a free atom or molecule in VASP, in several spin states (r²SCAN, r²SCAN+rVV10, PBEsol, RPBE) (1 atoms): 1,097 s on 16 vCPUs (AMD EPYC).", "r²SCAN single point in VASP, with Bader's charges by critic2 (70 atoms): 237 s on 32 vCPUs (AMD EPYC)."]}